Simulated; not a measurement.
{"formula": "HfO2", "space_group": "Pbca", "property": "a calculation that gave no result", "of": {"calculation": "a search for hops in a learned potential", "settings": {"ion": "O", "by": "interstitial"}}, "method": {"name": "a search for hops in a learned potential, for the crystal as relaxed in r²SCAN", "program": "UPET 0.3.1, and the DFT code"}, "notes": ["The remaining notes are on the crystal's structure and ground state.", "The measured crystal that matches it was made under high pressure, and may be only metastable at normal pressure.", "A real form can lie above another if it is made at high pressure or temperature. DFT can also misrank two forms, as r²SCAN puts rutile above anatase, and hcp Co above bcc.", "The gap in r²SCAN is typically 20 to 30% too narrow, by our tests."], "caution": "Some of these results are doubtful; see the notes after them.", "structure": {"cell": {"a": 5.063, "b": 10.012, "c": 5.23}, "sites": [["Hf", "8c", 0.2453, 0.1155, 0.0351], ["O", "8c", 0.0023, 0.0229, 0.7385], ["O", "8c", 0.1275, 0.7102, 0.3742]], "relaxed_in": "r²SCAN", "starting_structure": "a measured one from the Crystallography Open Database"}, "ground_state": {"method": "r²SCAN", "program": "dft", "energy_above_hull_meV_per_atom": 15, "magnetic_order": "none"}, "notes_on_the_results": {"notes": ["No barrier is given for interstitial O, since the search in the learned potential failed to reach the saddle of a hop that may decide the barrier, and a second search, in PET-OMat, gave no sound path either. So DFT had no sound path to calculate. The search ran in the learned potential PET-MAD, in a supercell of 96 atoms that repeats every 10.5 Å, with the crystal's lattice held. The interstitial and its saddles were then relaxed again in a cell of 288 atoms (14.2 Å), whose energies are given. The potential has no notion of charge. The interstitial can rest in several forms. Form A is at (0.00, 0.25, 0.10), with 2 Hf at 2.07 to 2.12 Å and 1 O at 1.45 Å. Form B, which is 0.01 eV higher, is a pair of O atoms 1.45 Å apart that share one O2 site. Form C, which is 0.61 eV higher, is at (0.35, 0.32, 0.01), with 2 Hf at 2.16 Å and 1 O at 1.46 Å. Form D, which is 0.71 eV higher, is at (0.02, 0.38, 0.20), with 2 Hf at 2.03 to 2.13 Å and 1 O at 1.44 Å. Energies are counted from the interstitial's lowest form. The interstitial's lowest hops are one from form B to form C, in which 2 atoms move together, by 1.04 and 0.76 Å, with its saddle at 0.63 eV; one from form A to form C, in which 2 atoms move together, by 0.77 and 0.76 Å, at 0.63 eV; one from form B to form B, in which 3 atoms move together, by 1.86, 0.76 and 0.75 Å, at 1.03 eV; one from form B to form B, in which 3 atoms move together, by 1.72, 0.76 and 0.75 Å, at 1.10 eV in the smaller cell; one from form D to form D, in which 2 atoms move together, by 3.27 and 1.00 Å, at 2.09 eV in the smaller cell. A saddle that is given only for the smaller cell couldn't be followed into the larger. Of 80 candidate hops, 6 were followed to a saddle, and 1 of those proved to be several hops in a row. As the potential relaxes them, without DFT, the hops that it followed to a saddle cross the crystal along a at 1.03 eV, which is at best an upper limit. That figure doesn't count as a value. Halfway along, and roughly relaxed by the potential in the smaller cell, 2 hops whose saddles weren't reached lie at 0.32 eV and 0.34 eV. The search broke down there, so that is no result. One of their bands had its highest image at 21.55 eV when given up, which is no result either. The search was then repeated with PET-OMat as the potential. As the potential relaxes them, without DFT, the hops that it followed to a saddle cross the crystal along a at 0.62 eV. That figure doesn't count as a value. Every barrier, place, length and energy here, but the perfect crystal's, comes from structures that the learned potential relaxed and DFT didn't. Fixed settings of the search for hops, unless a run says otherwise: BFGS relaxes the defect's forms to 0.015 eV/Å or for 150 steps, whichever comes first. A band starts with 5 to 9 images between its ends, and has springs of 1 eV/Å² and the improved tangent. FIRE moves it to 0.3 eV/Å or for 25 steps, and then, with its top image climbing and looser limits for the others, to 0.04 eV/Å or for 80 steps. A band that passes a resting place is split there. A top image that hasn't settled is then moved on its own, by BFGS. A hop is given up if its ends relax to other places, if over 0.12 eV/Å is left on its top image, or if an atom jumps over 2.2 Å between images. In a larger cell BFGS relaxes each form and saddle to 0.01 eV/Å or for 110 steps, with a saddle kept from moving along its band. Any band still running 120 minutes into the search is stopped, and so is any relaxation at 180 minutes. Within one search, any second potential only recalculates the energies, with no atom moved, and its figures aren't given here.", "In hindsight, the atoms don't move in step in the hop whose moves are 1.72, 0.76 and 0.75 Å, though they're said to move together. At the top of its path, at least one of them has under a third of the fastest one's pace, for the length of its move.", "The remaining notes are on the crystal's structure and ground state.", "The crystal lies 15 meV per atom above another structure of this formula, a measured one (COD 1528988) in space group P2_1/c."]}, "run_times": {"this_calculation": ["The learned potential PET-MAD, relaxations and nudged elastic bands for an interstitial's hops (97 atoms, at least 6 paths, minima and saddles relaxed again with 289 atoms): 2.2 h on 16 vCPUs (AMD EPYC).", "The learned potential PET-OMat, relaxations and nudged elastic bands for an interstitial's hops (97 atoms, at least 36 paths, minima and saddles relaxed again with 289 atoms): 2.1 h on 16 vCPUs (AMD EPYC).", "Together these used 68 vCPU-hours."]}}